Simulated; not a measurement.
{"formula": "C8H20N22O6", "space_group": "P-1", "property": "band gap", "method": {"name": "HSE06, without phonons or spin–orbit coupling, but for the values that name the coupling", "program": "dft", "known_error": "In our tests on crystals of molecules or rare-gas atoms, HSE06's gap was 2 to 4.6 eV narrower than our G₀W₀'s and 3.8 narrower than one measured band gap, though 0.3 above one edge of absorption."}, "notes": ["Coordinates of k are in the reciprocal axes of the conventional cell."], "values": {"band_gap_eV": 4.02, "gap_type": "indirect", "valence_top_at": "zone-boundary point k = (0, 0, 0.5)", "conduction_bottom_at": "zone-boundary point k = (0.5, 0.5, 0)", "least_direct_gap_eV": 4.07, "least_direct_gap_at": "zone-boundary point k = (0.5, 0, 0.5)", "band_gap_with_spin_orbit_eV": 4.02}, "structure": {"cell": {"a": 6.355, "b": 7.823, "c": 10.07, "alpha": 87.91, "beta": 77.72, "gamma": 84.05}, "sites": [["C", "2i", 0.0189, 0.159, 0.117], ["C", "2i", 0.025, 0.5817, 0.9699], ["C", "2i", 0.1676, 0.8008, 0.529], ["C", "2i", 0.2583, 0.4849, 0.4797], ["H", "2i", -0.0017, 0.7982, 0.5798], ["H", "2i", 0.0108, 0.9164, 0.1936], ["H", "2i", 0.19, 0.9149, 0.4648], ["H", "2i", 0.2594, 0.0067, 0.1767], ["H", "2i", 0.2685, 0.7975, 0.6038], ["H", "2i", 0.3238, 0.8568, 0.835], ["H", "2i", 0.3987, 0.3007, 0.9263], ["H", "2i", 0.3996, 0.3793, 0.0776], ["H", "2i", 0.4078, 0.1718, 0.3249], ["H", "2i", 0.4659, 0.0126, 0.6639], ["O", "2i", 0.1917, 0.2503, 0.7755], ["O", "2i", 0.3282, 0.1686, 0.5678], ["O", "2i", 0.471, 0.0663, 0.2741], ["N", "2i", 0.1064, 0.0122, 0.159], ["N", "2i", 0.1284, 0.2928, 0.0606], ["N", "2i", 0.1895, 0.7933, 0.8823], ["N", "2i", 0.211, 0.4473, 0.6151], ["N", "2i", 0.2184, 0.6322, 0.9359], ["N", "2i", 0.2351, 0.6529, 0.4428], ["N", "2i", 0.2452, 0.2859, 0.6512], ["N", "2i", 0.278, 0.6656, 0.3067], ["N", "2i", 0.3172, 0.3948, 0.365], ["N", "2i", 0.3263, 0.5111, 0.2623], ["N", "2i", 0.3532, 0.2821, 0.0287]], "relaxed_in": "r²SCAN+rVV10", "starting_structure": "a measured one from the Crystallography Open Database"}, "ground_state": {"method": "r²SCAN+rVV10", "program": "dft", "energy_above_hull_meV_per_atom": 346, "band_gap_eV": 3.06, "magnetic_order": "none"}, "notes_on_the_results": {"notes": ["Spin–orbit coupling doesn't change the gap in r²SCAN on this structure, and so is taken not to change HSE06's."]}, "run_times": {"this_property": ["HSE06 single point with band energies (56 atoms, 12 k-points, bands at 6 k-points): 17 s on 16 vCPUs (AMD EPYC).", "r²SCAN single point, 2 runs (56 atoms): 11 s (24 k-points) and 20 s (90 k-points) on 16 vCPUs.", "r²SCAN single point with band energies, 3 runs (56 atoms, 24 k-points): from 16 s (bands at 15 k-points) to 21 s (bands at 82 k-points) on 16 vCPUs, summing to 56 s.", "r²SCAN+SOC single point with band energies (56 atoms, 24 k-points, with a search for the band edges over many further k-points): 23 s on 16 vCPUs (AMD EPYC).", "Together these used 34 vCPU-minutes.", "Of these, the runs added for a study of the band edges with spin–orbit coupling (methods run: r²SCAN, r²SCAN+SOC) used 29 vCPU-minutes.", "A calculation may also rest on runs that weren't added for it."]}}